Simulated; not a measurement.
{"series": "Wet etching by H₃PO₄, with 4 further water molecules: SiF₃ bound to another Si through O", "what_changes": "the group that leaves", "about": "These values are gathered from the members' own records, and the series may have further members that aren't given here. A pair of members is compared in the methods that have both. The methods disagree on it if two put it in opposite orders, each by more than any stated margin, and it's otherwise too close to tell if one is within that margin. Signs are counted likewise. A percentage is null where the mean size is within the margin. Agreement between methods doesn't show that they're right.", "quantities": [{"quantity": "the free-energy barrier at 25 °C, in kJ/mol, as the largest rise from the separate reactants, their complex or an intermediate", "methods_and_checks": ["Each cluster is a free molecule, whose name gives the bond that breaks after a dash, or as atoms 1 and 2 of its SMILES, and one step's rate isn't a film's etch rate. The functionals' values are def2-TZVPD single points by PySCF 2.15.1, in SMD water unless another continuum is named, on B3LYP-D4's structures, which a learned potential proposed, and with B3LYP-D4's vibrations. Any CCSD(T) is Psi4 1.11's DLPNO, with MP2's correction to the basis limit and ωB97M-V's solvation. The separate reactants are the cluster alone, and the etchant with its waters, each at 1 mol/L but for water, which is pure. Every method's barrier is along the path whose top is the lowest found by ωB97M-V, though it may start from a minimum beside that path, and every method's highest free energy is on that same path, which needn't be the lowest by the other methods. These calculations missed their check against measurements. ωB97M-V's barriers are 13 kJ/mol (17%) off on average for molecules in water, and order 49 of 53 clearly different pairs rightly, but its differences are about as far off as the measured ones are large. Against films' etch rates it's 27 kJ/mol (30%) off for Si, Ge and their compounds, and 44 (54%) too low for metals' oxides. It orders only 24 of 35 clear pairs of films rightly, and wrongly makes nitride faster than silica in dilute HF, and Ge slower than Si in H₂O₂."], "members": [{"member": "SiF₃–OSiH₃", "note": "Associative.", "ωB97M-V": 38.5, "PBE0-D3(BJ)": 46.9, "r²SCAN-D4": 42.1, "LC-ωPBE-D3(BJ)": 39.4, "ωB97M-V in C-PCM": 48.9}, {"member": "SiF₃–OSi(OH)₃", "note": "Associative. Its record lists a doubt.", "ωB97M-V": 40.8, "PBE0-D3(BJ)": 42.1, "r²SCAN-D4": 36.2, "LC-ωPBE-D3(BJ)": 38.7, "ωB97M-V in C-PCM": 52.7}], "agreement": {"margin": 4.0, "all methods": {"on_each_member's_sign": {"agree": 2, "disagree": 0}, "on_each_pair's_order": {"agree": 0, "disagree": 0, "too_close_to_tell": 1}}, "PBE0-D3(BJ) against ωB97M-V": {"on_each_member's_sign": {"agree": 2, "disagree": 0}, "on_each_pair's_order": {"agree": 0, "disagree": 0, "too_close_to_tell": 1}, "mean_difference": 4.85, "mean_absolute_difference_as_percent_of_the_mean_size": 12.2, "mean_absolute_difference_in_changes_between_members_as_percent_of_their_mean_size": null}, "r²SCAN-D4 against ωB97M-V": {"on_each_member's_sign": {"agree": 2, "disagree": 0}, "on_each_pair's_order": {"agree": 0, "disagree": 0, "too_close_to_tell": 1}, "mean_difference": -0.5, "mean_absolute_difference_as_percent_of_the_mean_size": 10.3, "mean_absolute_difference_in_changes_between_members_as_percent_of_their_mean_size": null}, "LC-ωPBE-D3(BJ) against ωB97M-V": {"on_each_member's_sign": {"agree": 2, "disagree": 0}, "on_each_pair's_order": {"agree": 0, "disagree": 0, "too_close_to_tell": 1}, "mean_difference": -0.6, "mean_absolute_difference_as_percent_of_the_mean_size": 3.8, "mean_absolute_difference_in_changes_between_members_as_percent_of_their_mean_size": null}, "ωB97M-V in C-PCM against ωB97M-V": {"on_each_member's_sign": {"agree": 2, "disagree": 0}, "on_each_pair's_order": {"agree": 0, "disagree": 0, "too_close_to_tell": 1}, "mean_difference": 11.2, "mean_absolute_difference_as_percent_of_the_mean_size": 28.1, "mean_absolute_difference_in_changes_between_members_as_percent_of_their_mean_size": null}}}, {"quantity": "the path's highest free energy above the separate reactants at 25 °C, in kJ/mol", "methods_and_checks": ["Each cluster is a free molecule, whose name gives the bond that breaks after a dash, or as atoms 1 and 2 of its SMILES, and one step's rate isn't a film's etch rate. The functionals' values are def2-TZVPD single points by PySCF 2.15.1, in SMD water unless another continuum is named, on B3LYP-D4's structures, which a learned potential proposed, and with B3LYP-D4's vibrations. Any CCSD(T) is Psi4 1.11's DLPNO, with MP2's correction to the basis limit and ωB97M-V's solvation. The separate reactants are the cluster alone, and the etchant with its waters, each at 1 mol/L but for water, which is pure. Every method's barrier is along the path whose top is the lowest found by ωB97M-V, though it may start from a minimum beside that path, and every method's highest free energy is on that same path, which needn't be the lowest by the other methods. These calculations missed their check against measurements. ωB97M-V's barriers are 13 kJ/mol (17%) off on average for molecules in water, and order 49 of 53 clearly different pairs rightly, but its differences are about as far off as the measured ones are large. Against films' etch rates it's 27 kJ/mol (30%) off for Si, Ge and their compounds, and 44 (54%) too low for metals' oxides. It orders only 24 of 35 clear pairs of films rightly, and wrongly makes nitride faster than silica in dilute HF, and Ge slower than Si in H₂O₂."], "members": [{"member": "SiF₃–OSiH₃", "ωB97M-V": 38.5, "PBE0-D3(BJ)": 46.9, "r²SCAN-D4": 37.1, "LC-ωPBE-D3(BJ)": 38.4, "ωB97M-V in C-PCM": 48.9}, {"member": "SiF₃–OSi(OH)₃", "ωB97M-V": 40.8, "PBE0-D3(BJ)": 42.1, "r²SCAN-D4": 34.1, "LC-ωPBE-D3(BJ)": 38.7, "ωB97M-V in C-PCM": 52.7}], "agreement": {"margin": 4.0, "all methods": {"on_each_member's_sign": {"agree": 2, "disagree": 0}, "on_each_pair's_order": {"agree": 0, "disagree": 0, "too_close_to_tell": 1}}, "PBE0-D3(BJ) against ωB97M-V": {"on_each_member's_sign": {"agree": 2, "disagree": 0}, "on_each_pair's_order": {"agree": 0, "disagree": 0, "too_close_to_tell": 1}, "mean_difference": 4.85, "mean_absolute_difference_as_percent_of_the_mean_size": 12.2, "mean_absolute_difference_in_changes_between_members_as_percent_of_their_mean_size": null}, "r²SCAN-D4 against ωB97M-V": {"on_each_member's_sign": {"agree": 2, "disagree": 0}, "on_each_pair's_order": {"agree": 0, "disagree": 0, "too_close_to_tell": 1}, "mean_difference": -4.05, "mean_absolute_difference_as_percent_of_the_mean_size": 10.2, "mean_absolute_difference_in_changes_between_members_as_percent_of_their_mean_size": null}, "LC-ωPBE-D3(BJ) against ωB97M-V": {"on_each_member's_sign": {"agree": 2, "disagree": 0}, "on_each_pair's_order": {"agree": 0, "disagree": 0, "too_close_to_tell": 1}, "mean_difference": -1.1, "mean_absolute_difference_as_percent_of_the_mean_size": 2.8, "mean_absolute_difference_in_changes_between_members_as_percent_of_their_mean_size": null}, "ωB97M-V in C-PCM against ωB97M-V": {"on_each_member's_sign": {"agree": 2, "disagree": 0}, "on_each_pair's_order": {"agree": 0, "disagree": 0, "too_close_to_tell": 1}, "mean_difference": 11.2, "mean_absolute_difference_as_percent_of_the_mean_size": 28.1, "mean_absolute_difference_in_changes_between_members_as_percent_of_their_mean_size": null}}}, {"quantity": "the free energy of the whole reaction with the neutral reagent, between separate molecules with no explicit water at 25 °C, in kJ/mol", "methods_and_checks": ["Each cluster is a free molecule, whose name gives the bond that breaks after a dash, or as atoms 1 and 2 of its SMILES, and one step's rate isn't a film's etch rate. The functionals' values are def2-TZVPD single points by PySCF 2.15.1, in SMD water unless another continuum is named, on B3LYP-D4's structures, which a learned potential proposed, and with B3LYP-D4's vibrations. Any CCSD(T) is Psi4 1.11's DLPNO, with MP2's correction to the basis limit and ωB97M-V's solvation. The separate reactants are the cluster alone, and the etchant with its waters, each at 1 mol/L but for water, which is pure.", "Against eight measured equilibria, ωB97M-V's net reactions are 28 kJ/mol (109%) too favourable for the four in which HF replaces a borate's OH, and 6 (47%) off on average for the rest."], "members": [{"member": "SiF₃–OSiH₃", "ωB97M-V": 25.9, "PBE0-D3(BJ)": 25.7, "r²SCAN-D4": 24.9, "LC-ωPBE-D3(BJ)": 26.6, "CCSD(T)": 26.6, "ωB97M-V in C-PCM": 27.4}, {"member": "SiF₃–OSi(OH)₃", "ωB97M-V": 23.7, "PBE0-D3(BJ)": 23.8, "r²SCAN-D4": 23.9, "LC-ωPBE-D3(BJ)": 24.0, "CCSD(T)": 24.0, "ωB97M-V in C-PCM": 25.8}], "agreement": {"margin": 4.0, "all methods": {"on_each_member's_sign": {"agree": 2, "disagree": 0}, "on_each_pair's_order": {"agree": 0, "disagree": 0, "too_close_to_tell": 1}}, "PBE0-D3(BJ) against ωB97M-V": {"on_each_member's_sign": {"agree": 2, "disagree": 0}, "on_each_pair's_order": {"agree": 0, "disagree": 0, "too_close_to_tell": 1}, "mean_difference": -0.05, "mean_absolute_difference_as_percent_of_the_mean_size": 0.6, "mean_absolute_difference_in_changes_between_members_as_percent_of_their_mean_size": null}, "r²SCAN-D4 against ωB97M-V": {"on_each_member's_sign": {"agree": 2, "disagree": 0}, "on_each_pair's_order": {"agree": 0, "disagree": 0, "too_close_to_tell": 1}, "mean_difference": -0.4, "mean_absolute_difference_as_percent_of_the_mean_size": 2.4, "mean_absolute_difference_in_changes_between_members_as_percent_of_their_mean_size": null}, "LC-ωPBE-D3(BJ) against ωB97M-V": {"on_each_member's_sign": {"agree": 2, "disagree": 0}, "on_each_pair's_order": {"agree": 0, "disagree": 0, "too_close_to_tell": 1}, "mean_difference": 0.5, "mean_absolute_difference_as_percent_of_the_mean_size": 2.0, "mean_absolute_difference_in_changes_between_members_as_percent_of_their_mean_size": null}, "CCSD(T) against ωB97M-V": {"on_each_member's_sign": {"agree": 2, "disagree": 0}, "on_each_pair's_order": {"agree": 0, "disagree": 0, "too_close_to_tell": 1}, "mean_difference": 0.5, "mean_absolute_difference_as_percent_of_the_mean_size": 2.0, "mean_absolute_difference_in_changes_between_members_as_percent_of_their_mean_size": null}, "ωB97M-V in C-PCM against ωB97M-V": {"on_each_member's_sign": {"agree": 2, "disagree": 0}, "on_each_pair's_order": {"agree": 0, "disagree": 0, "too_close_to_tell": 1}, "mean_difference": 1.8, "mean_absolute_difference_as_percent_of_the_mean_size": 7.3, "mean_absolute_difference_in_changes_between_members_as_percent_of_their_mean_size": null}}}]}